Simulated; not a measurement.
{"series": "Ni on Pb's site in different crystals", "what_changes": "the host, in order of its band gap", "about": "These values are gathered from the members' own records, and the series may have further members that aren't given here. A pair of members is compared in the methods that have both. The methods disagree on it if two put it in opposite orders, each by more than any stated margin, and it's otherwise too close to tell if one is within that margin. Signs are counted likewise. A percentage is null where the mean size is within the margin. Agreement between methods doesn't show that they're right.", "quantities": [{"quantity": "the acceptor level, at which it turns negative, in eV above the valence-band top", "methods_and_checks": ["Each member is one guest atom in a supercell at one k-point, corrected for the cell's size, and usually by a larger cell in r²SCAN, which in narrow gaps has four. With VASP its structures were searched for in PBEsol and relaxed in r²SCAN, with rVV10 where that is named. The hybrids HSE06 and DD-RSH-CAM, in our DFT code, start mainly from those and from each other's, and r²SCAN's levels are set against HSE06's band edges, so the three aren't independent. Spin–orbit coupling is left out. Where an element has several sites, members may be on different ones. A value that isn't settled is left out, and the members' own records have further doubts. On 104 measured levels r²SCAN was 14% of the gap off on average, which passed our mark. It missed on 3d metals on a site and in Ge. On 105 measured levels HSE06 was 13% of the gap off on average, which passed our mark. It missed on 3d metals on a site, on interstitials and in Ge. On 98 measured levels DD-RSH-CAM was 16% of the gap off on average, which passed our mark. It missed on 3d metals on a site, on interstitials, in Ge, on single acceptors, on interstitial hydrogen and on 3d metals. The tests of the method as it's run here weren't blind: the calculation, and our rules for which values count, were refined after results on those cases had been seen, though nothing was fitted to them. In earlier blind tests against measurement, all three passed our mark on hydrogen and missed it on single donors, and r²SCAN passed it on 3d metals and missed it on single acceptors. A level in the gap is never negative, so the tally of signs says nothing here."], "members": [{"member": "PbSe (Fm-3m)", "note": "None was found in DD-RSH-CAM.", "r²SCAN+rVV10": 0.56, "HSE06": 0.57}, {"member": "PbS (Fm-3m)", "note": "None was found in DD-RSH-CAM.", "r²SCAN+rVV10": 0.53, "HSE06": 0.59}, {"member": "PbTiO3 (P4mm)", "note": "It isn't settled in DD-RSH-CAM.", "r²SCAN": 2.18, "HSE06": 2.33}], "agreement": {"margin": 0.05, "all methods": {"on_each_member's_sign": {"agree": 3, "disagree": 0}, "on_each_pair's_order": {"agree": 0, "disagree": 0, "too_close_to_tell": 1}}, "r²SCAN+rVV10 against HSE06": {"on_each_member's_sign": {"agree": 2, "disagree": 0}, "on_each_pair's_order": {"agree": 0, "disagree": 0, "too_close_to_tell": 1}, "mean_difference": -0.035, "mean_absolute_difference_as_percent_of_the_mean_size": 6.0, "mean_absolute_difference_in_changes_between_members_as_percent_of_their_mean_size": null}}}, {"quantity": "formation energy from the elements at 0 K, with the Fermi level in mid-gap, in eV", "methods_and_checks": ["The guest comes from its element at 0 K, and any atom that it replaces returns to its own, so no compound limits their chemical potentials. The Fermi level is in the middle of HSE06's gap, and each method has its own lowest charge there. The elements have r²SCAN's structures and magnetic orders in each method, but for weak moments and moves worth under 0.05 eV, and any change that r²SCAN found in a larger supercell is added in each. Unless it's noted otherwise, the r²SCAN and rev-vdW-DF2 values are VASP's, shifted by our DFT code's difference from it on single points in r²SCAN. The HSE06 value comes from the same code and supercells as its levels, with no dispersion forces. The rev-vdW-DF2 value comes from single points in VASP on r²SCAN's structures and spins, at each charge within 0.5 eV of the lowest in r²SCAN. HSE06's and rev-vdW-DF2's formation energies haven't been checked against measurements."], "members": [{"member": "PbSe (Fm-3m)", "note": "The charge in mid-gap is 0 in r²SCAN+rVV10, 0 in HSE06, −1 in rev-vdW-DF2. HSE06's value rests on elemental Ni, and a hybrid is poorly suited to a magnetic metal.", "r²SCAN+rVV10": 1.79, "HSE06": 0.79, "rev-vdW-DF2": 2.03}, {"member": "PbS (Fm-3m)", "note": "The charge in mid-gap is 0 in r²SCAN+rVV10, 0 in HSE06, −1 in rev-vdW-DF2. HSE06's value rests on elemental Ni, and a hybrid is poorly suited to a magnetic metal.", "r²SCAN+rVV10": 1.54, "HSE06": 0.51, "rev-vdW-DF2": 1.74}, {"member": "PbTiO3 (P4mm)", "note": "HSE06's value rests on elemental Ni, and a hybrid is poorly suited to a magnetic metal.", "r²SCAN": 1.18, "HSE06": 0.2, "rev-vdW-DF2": 1.4}], "agreement": {"margin": 0.1, "all methods": {"on_each_member's_sign": {"agree": 3, "disagree": 0}, "on_each_pair's_order": {"agree": 3, "disagree": 0}}, "rev-vdW-DF2 against HSE06": {"on_each_member's_sign": {"agree": 3, "disagree": 0}, "on_each_pair's_order": {"agree": 3, "disagree": 0}, "mean_difference": 1.22, "mean_absolute_difference_as_percent_of_the_mean_size": 244.7, "mean_absolute_difference_in_changes_between_members_as_percent_of_their_mean_size": 6.8}, "r²SCAN+rVV10 against HSE06": {"on_each_member's_sign": {"agree": 2, "disagree": 0}, "on_each_pair's_order": {"agree": 1, "disagree": 0}, "mean_difference": 1.02, "mean_absolute_difference_as_percent_of_the_mean_size": 156.2, "mean_absolute_difference_in_changes_between_members_as_percent_of_their_mean_size": 10.7}}}]}